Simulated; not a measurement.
{"formula": "LaRuAl5", "space_group": "P4/mmm", "property": "electric field gradients and quadrupole couplings", "method": {"name": "r²SCAN", "program": "dft", "known_error": "In our tests on 74 crystals, 83 quadrupole couplings of various elements lay typically 10% from the measured ones, and within 25% four times in five, though small ones can be far off."}, "notes": ["The gradients are for atoms at rest. Vzz is the tensor's principal value of largest size. A coupling is the size of eQVzz/h, for the isotope's tabulated quadrupole moment Q (Stone, IAEA, INDC(NDS)-0833, 2021). A site's number counts its element's sites in the structure's order."], "caution": "Some of these results are doubtful; see the notes after them.", "structure": {"cell": {"a": 4.368, "c": 7.149}, "sites": [["La", "1a", 0, 0, 0], ["Ru", "1b", 0, 0, 0.5], ["Al", "1c", 0.5, 0.5, 0], ["Al", "4i", 0, 0.5, 0.316]], "relaxed_in": "r²SCAN", "starting_structure": "a calculated one from the Open Quantum Materials Database"}, "values": {"sites": {"La": {"Vzz_1e21_V_per_m2": -1.84, "asymmetry": 0.0, "isotope": "139La", "quadrupole_coupling_size_MHz": 9.14, "highest_NQR_line_MHz": 1.96}, "Ru": {"Vzz_1e21_V_per_m2": -2.09, "asymmetry": 0.0, "isotope": "101Ru", "quadrupole_coupling_size_MHz": 23.2, "highest_NQR_line_MHz": 6.97}, "Al1": {"Vzz_1e21_V_per_m2": 1.62, "asymmetry": 0.0, "Vzz_axis": "along c", "isotope": "27Al", "quadrupole_coupling_size_MHz": 5.75, "highest_NQR_line_MHz": 1.72}, "Al2": {"Vzz_1e21_V_per_m2": 4.53, "asymmetry": 0.57, "Vzz_axis": "at right angles to c", "isotope": "27Al", "quadrupole_coupling_size_MHz": 16.1, "highest_NQR_line_MHz": 4.56}}}, "ground_state": {"method": "r²SCAN", "program": "dft", "energy_above_hull_meV_per_atom": 133, "magnetic_order": "none"}, "notes_on_the_results": {"notes": ["By Löwdin's projections, Al1's p orbital along the axis of Vzz holds 0.66 electrons, and the two across it 0.70 each on average; Al2's p orbital along the axis of Vzz holds 0.51 electrons, and the two across it 0.73 each on average. These counts move charge from anions to cations, so they compare only between sites with like neighbours, and to about 0.03 electron. In our tests such counts followed large changes of a gradient, but not always those of about 10%.", "At La and Ru, a coarser mesh of k-points may change the gradient by up to a quarter, or by 0.04 × 10²¹ V/m² where it is small."]}, "run_times": {"this_property": ["r²SCAN single point with electric field gradients (7 atoms, 2,704 k-points): 11 s on 16 vCPUs (AMD EPYC).", "r²SCAN single point with electric field gradients (7 atoms, 1,440 k-points): 28 s on 4 vCPUs (Intel Xeon).", "r²SCAN single point (7 atoms, 640 k-points): 16 s on 4 vCPUs (Intel Xeon).", "Together these used 5.9 vCPU-minutes."]}}